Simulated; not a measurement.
{"formula": "ZnTiF6", "space_group": "R-3", "property": "band gap", "method": {"name": "HSE06, without phonons or spin–orbit coupling, but for the values that name the coupling", "program": "our DFT code", "known_error": "We have no test on such crystals, and in our tests on other compounds of early transition metals HSE06 was usually wider than the measured gap, mostly an edge of absorption, by 0.4 to 1.0 eV."}, "notes": ["Coordinates of k are in the reciprocal axes of the conventional cell."], "structure": {"cell": {"a": 5.147, "c": 13.513}, "sites": [["Zn", "3a", 0, 0, 0], ["Ti", "3b", 0, 0, 0.5], ["F", "18f", 0.0135, 0.4004, 0.2468]], "relaxed_in": "r²SCAN", "starting_structure": "a calculated one from the Materials Project"}, "values": {"band_gap_eV": 6.55, "gap_type": "indirect", "valence_top_at": "zone-boundary point k = (0.5, 0, 0.5)", "conduction_bottom_at": "zone-boundary point k = (0, 0.5, 1)", "least_direct_gap_eV": 6.58, "least_direct_gap_at": "zone-boundary point k = (0.5, 0, 0.5)", "band_gap_with_spin_orbit_eV": 6.54}, "ground_state": {"method": "r²SCAN", "program": "our DFT code", "energy_above_hull_meV_per_atom": 0, "band_gap_eV": 4.63, "magnetic_order": "none"}, "notes_on_the_results": {"notes": ["The gap with spin–orbit coupling is HSE06's, less the 0.01 eV that the coupling takes from the gap in r²SCAN on this structure.", "The remaining notes are on the crystal's structure and ground state.", "An estimate puts this formula's other structure higher. It rests on a stored DFT result in ABINIT's r²SCAN, shifted by a fit to the scale of our DFT code's r²SCAN. Only the shift depends on a structure that a learned potential relaxed."]}, "run_times": {"this_property": ["Our DFT code, HSE06 single point (8 atoms, 4×4×4 k-mesh): 6 s on 16 vCPUs (AMD EPYC).", "Our DFT code, r²SCAN+SOC single point with band energies (8 atoms, 98 k-points, with a search for the band edges over many further k-points): 10 s on 16 vCPUs (AMD EPYC).", "Together these used 4.3 vCPU-minutes.", "Of these, the runs added for a study of the band edges with spin–orbit coupling (methods run: r²SCAN+SOC) used 2.7 vCPU-minutes.", "A calculation may also rest on runs that weren't added for it."]}}